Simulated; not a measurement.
{"material": "monolayer Bi₂Te₃ on TaN(100)", "family": "contacts to monolayer semiconductors", "design": {"channel": "Bi2Te3", "contact": "TaN", "face": null}, "system": "monolayer Bi₂Te₃ on TaN(100)", "channel": "Bi₂Te₃", "contact": "TaN", "contact_structure": "rock salt", "contact_face": "(100)", "method": "One unstrained sheet on a slab of the contact, relaxed in r²SCAN+rVV10 by our DFT code, with 0.1 eV of Gaussian smearing, from a structure that the learned potential PET-MAD had chosen and relaxed. The Fermi level and the electrostatic potential are from r²SCAN+rVV10 single points in our DFT code. The work of separation is from r²SCAN+rVV10 single points on the whole and its two parts, in our DFT code. The free sheet's HSE06 band edges, from our DFT code, with spin–orbit shifts from HSE06 runs with and without the coupling in our DFT code, are placed by the electrostatic potential at the sheet's innermost atoms. The values are the cells' weighted mean. The check against measurements used spin–orbit shifts from r²SCAN+rVV10 in VASP, and wasn't repeated with the shifts that are used here.", "check_against_measurements": {"summary": "Against published spectra of 18 monolayers on clean conductors (such as those of Bruix et al.), hole barriers were 0.20 eV off (root mean square, and 0.64 at worst), and the change from one channel to another 0.13 eV off, while three monolayer transistors' electron barriers (Xing et al. and Liu et al.) were 0.16 to 0.63 eV under the calculated ones. The change from one contact to another is much less sure: in those spectra it was 0.23 eV off, no better than predicting no change (0.20), and in devices, mostly of thicker flakes that were calculated as one sheet, it was 0.34 eV off against 0.42, a gain that rests on one laboratory's series, with only 5 of 14 large calculated changes measured at half their size or more. One more measured contact gave no result, as its relaxation didn't settle. A later comparison, with one spectrum each of MoSSe, WSSe, PtTe₂, phosphorene, arsenene and PbI₂ (such as that of Sakano et al.), was worse: their hole barriers were 0.38 eV off (0.73 for phosphorene), and a change of channel 0.41 eV, against 0.73 for predicting none. Beyond those, only the dichalcogenides of Mo and W, PtSe₂, InSe and GaSe were compared. The other properties, the metallic compounds and most of the other contacts weren't.", "properties": {"electron barrier": {"bar": "missed, with an error of 0.23 eV in a change of contact in spectra, against 0.20 for predicting no change, though it met the bar in devices and, over all the spectra, for a change of channel", "least_change_taken_as_resolved": "0.45 eV"}, "hole barrier": {"bar": "missed, with an error of 0.23 eV in a change of contact in spectra, against 0.20 for predicting no change, though it met the bar in devices and, over all the spectra, for a change of channel", "least_change_taken_as_resolved": "0.45 eV"}}, "failed": {"a barrier's change between two contacts, against spectra": "an error in a change of 0.23 eV, against a bar of 0.40 and 0.20 for predicting no change, though it beat that against devices"}}, "limits": "This is an ideal, clean and static contact to an undoped sheet, unlike a metal that is evaporated straight onto one. The free sheet's edges are moved rigidly, which leaves out the contact's screening of the gap and the mixing of their states. Barriers read from transistors can be far lower. Only pure Fe, Co and Ni have spin, and no charge density wave is looked for, though a contact's free top layer can relax into one. The sheet can shift one thin slab's work function by up to about 0.3 eV.", "caution": "Some of these results are doubtful; see the notes after them.", "definitions": "The electron barrier is the sheet's conduction edge less the Fermi level, and the hole barrier the Fermi level less its valence edge. The spacing is between the two facing planes of atoms. The work of separation parts the two without letting either relax.", "free_sheet": {"structure": "quintuple layer", "lattice_A": [4.372, 4.372], "ionisation_energy_eV": 5.577, "electron_affinity_eV": 5.139}, "values": {"electron_barrier_eV": -1.139, "hole_barrier_eV": 1.577, "work_function_of_slab_underside_eV": 3.123, "vacuum_level_change_on_adding_sheet_eV": 0.997, "rigid_work_of_separation_J_per_m2": 1.241, "spacing_between_outer_planes_A": 2.814}, "cells": [{"contact_thickness": "4 planes", "contact_strains": [0.0357, -0.0034], "area_A2": 49.66, "weight": 0.5, "values": {"electron_barrier_eV": -1.134, "hole_barrier_eV": 1.572, "work_function_of_slab_underside_eV": 3.098, "vacuum_level_change_on_adding_sheet_eV": 1.001, "rigid_work_of_separation_J_per_m2": 1.115, "spacing_between_outer_planes_A": 2.827}, "largest_force_eV_per_A": 0.033, "structure_from_learned_potential": {"cell_A": [[4.372, 0.0, 0.0], [-2.186, 11.359, 0.0], [0.0, 0.0, 31.336]], "symbols": ["Bi", "Bi", "Te", "Te", "Te", "Bi", "Bi", "Te", "Te", "Te", "Bi", "Bi", "Te", "Te", "Te", "Ta", "Ta", "Ta", "Ta", "Ta", "N", "N", "N", "N", "N", "Ta", "Ta", "Ta", "Ta", "Ta", "N", "N", "N", "N", "N", "Ta", "Ta", "Ta", "Ta", "Ta", "N", "N", "N", "N", "N", "Ta", "Ta", "Ta", "Ta", "Ta", "N", "N", "N", "N", "N"], "positions_A": [[0.757, 8.219, 22.619], [0.63, 10.779, 18.505], [2.838, 9.451, 20.456], [0.636, 8.415, 16.643], [0.946, 10.736, 24.308], [3.096, 12.002, 22.584], [3.168, 14.517, 18.459], [5.428, 13.326, 20.491], [2.736, 11.929, 16.67], [2.99, 14.539, 24.274], [0.813, 15.818, 22.575], [0.833, 18.354, 18.404], [2.941, 17.064, 20.378], [1.258, 15.837, 16.637], [0.722, 18.322, 24.336], [2.162, 2.184, 13.687], [0.087, 0.095, 13.758], [2.142, 6.838, 13.684], [-0.155, 4.503, 13.747], [0.081, 8.922, 13.751], [2.286, -0.085, 13.906], [2.284, 9.107, 13.904], [2.014, 4.514, 13.875], [-0.031, 2.304, 13.935], [-0.056, 6.702, 13.934], [0.0, 2.272, 11.735], [2.186, 0.0, 11.735], [0.0, 6.815, 11.735], [2.186, 4.544, 11.735], [2.186, 9.087, 11.735], [0.0, 0.0, 11.506], [0.0, 9.087, 11.506], [0.0, 4.544, 11.506], [2.186, 2.272, 11.506], [2.186, 6.815, 11.506], [2.186, 2.272, 9.264], [0.0, 0.0, 9.264], [2.186, 6.815, 9.264], [0.0, 4.544, 9.264], [0.0, 9.087, 9.264], [2.186, 0.0, 9.499], [2.186, 9.087, 9.499], [2.186, 4.544, 9.499], [0.0, 2.272, 9.499], [0.0, 6.815, 9.499], [0.0, 2.272, 7.342], [2.186, 0.0, 7.342], [0.0, 6.815, 7.342], [2.186, 4.544, 7.342], [2.186, 9.087, 7.342], [0.0, 0.0, 7.0], [0.0, 9.087, 7.0], [0.0, 4.544, 7.0], [2.186, 2.272, 7.0], [2.186, 6.815, 7.0]]}, "structure_after_dft": {"cell_A": [[4.372, 0.0, 0.0], [-2.186, 11.359, 0.0], [0.0, 0.0, 31.336]], "symbols": ["Bi", "Bi", "Te", "Te", "Te", "Bi", "Bi", "Te", "Te", "Te", "Bi", "Bi", "Te", "Te", "Te", "Ta", "Ta", "Ta", "Ta", "Ta", "N", "N", "N", "N", "N", "Ta", "Ta", "Ta", "Ta", "Ta", "N", "N", "N", "N", "N", "Ta", "Ta", "Ta", "Ta", "Ta", "N", "N", "N", "N", "N", "Ta", "Ta", "Ta", "Ta", "Ta", "N", "N", "N", "N", "N"], "positions_A": [[0.856, 8.169, 22.528], [0.787, 10.671, 18.446], [2.95, 9.403, 20.406], [0.804, 8.243, 16.63], [0.985, 10.667, 24.185], [3.183, 11.954, 22.486], [3.184, 14.46, 18.464], [5.414, 13.205, 20.43], [2.924, 11.913, 16.669], [3.119, 14.461, 24.187], [0.883, 15.727, 22.509], [1.003, 18.26, 18.417], [3.087, 16.984, 20.368], [1.225, 15.753, 16.693], [0.777, 18.236, 24.201], [2.109, 2.169, 13.7], [0.072, 0.161, 13.776], [2.121, 6.587, 13.689], [-0.124, 4.414, 13.78], [0.039, 8.72, 13.759], [2.264, -0.159, 13.87], [2.236, 8.983, 13.845], [2.045, 4.376, 13.963], [-0.089, 2.284, 14.006], [-0.076, 6.559, 13.984], [0.0, 2.272, 11.769], [2.186, 0.0, 11.769], [0.0, 6.815, 11.769], [2.186, 4.544, 11.769], [2.186, 9.087, 11.769], [0.0, 0.0, 11.549], [0.0, 9.087, 11.549], [0.0, 4.544, 11.549], [2.186, 2.272, 11.549], [2.186, 6.815, 11.549], [2.186, 2.272, 9.29], [0.0, 0.0, 9.29], [2.186, 6.815, 9.29], [0.0, 4.544, 9.29], [0.0, 9.087, 9.29], [2.186, 0.0, 9.5], [2.186, 9.087, 9.5], [2.186, 4.544, 9.5], [0.0, 2.272, 9.5], [0.0, 6.815, 9.5], [0.0, 2.272, 7.376], [2.186, 0.0, 7.376], [0.0, 6.815, 7.376], [2.186, 4.544, 7.376], [2.186, 9.087, 7.376], [0.0, 0.0, 7.004], [0.0, 9.087, 7.004], [0.0, 4.544, 7.004], [2.186, 2.272, 7.004], [2.186, 6.815, 7.004]]}}, {"contact_thickness": "5 planes", "contact_strains": [0.0357, -0.0034], "area_A2": 49.66, "weight": 0.5, "values": {"electron_barrier_eV": -1.144, "hole_barrier_eV": 1.582, "work_function_of_slab_underside_eV": 3.148, "vacuum_level_change_on_adding_sheet_eV": 0.992, "rigid_work_of_separation_J_per_m2": 1.368, "spacing_between_outer_planes_A": 2.802}, "largest_force_eV_per_A": 0.033, "structure_from_learned_potential": {"cell_A": [[4.372, 0.0, 0.0], [-2.186, 11.359, 0.0], [0.0, 0.0, 33.553]], "symbols": ["Bi", "Bi", "Te", "Te", "Te", "Bi", "Bi", "Te", "Te", "Te", "Bi", "Bi", "Te", "Te", "Te", "Ta", "Ta", "Ta", "Ta", "Ta", "N", "N", "N", "N", "N", "Ta", "Ta", "Ta", "Ta", "Ta", "N", "N", "N", "N", "N", "Ta", "Ta", "Ta", "Ta", "Ta", "N", "N", "N", "N", "N", "Ta", "Ta", "Ta", "Ta", "Ta", "N", "N", "N", "N", "N", "Ta", "Ta", "Ta", "Ta", "Ta", "N", "N", "N", "N", "N"], "positions_A": [[0.667, 8.262, 24.837], [0.538, 10.83, 20.741], [2.745, 9.486, 22.661], [0.546, 8.465, 18.86], [0.866, 10.777, 26.529], [3.018, 12.044, 24.806], [3.082, 14.558, 20.682], [5.348, 13.368, 22.708], [2.642, 11.975, 18.876], [2.904, 14.579, 26.493], [0.723, 15.862, 24.793], [0.726, 18.384, 20.617], [2.851, 17.106, 22.592], [1.194, 15.881, 18.831], [0.632, 18.364, 26.553], [2.208, 2.161, 15.925], [0.053, 0.171, 16.001], [2.195, 6.91, 15.923], [-0.132, 4.545, 15.987], [0.048, 8.908, 15.994], [2.245, -0.063, 16.025], [2.246, 9.141, 16.022], [2.067, 4.544, 15.974], [0.012, 2.351, 16.046], [-0.003, 6.733, 16.055], [0.0, 2.272, 13.775], [2.186, 0.0, 13.775], [0.0, 6.815, 13.775], [2.186, 4.544, 13.775], [2.186, 9.087, 13.775], [0.0, 0.0, 13.938], [0.0, 9.087, 13.938], [0.0, 4.544, 13.938], [2.186, 2.272, 13.938], [2.186, 6.815, 13.938], [2.186, 2.272, 11.778], [0.0, 0.0, 11.778], [2.186, 6.815, 11.778], [0.0, 4.544, 11.778], [0.0, 9.087, 11.778], [2.186, 0.0, 11.487], [2.186, 9.087, 11.487], [2.186, 4.544, 11.487], [0.0, 2.272, 11.487], [0.0, 6.815, 11.487], [0.0, 2.272, 9.267], [2.186, 0.0, 9.267], [0.0, 6.815, 9.267], [2.186, 4.544, 9.267], [2.186, 9.087, 9.267], [0.0, 0.0, 9.535], [0.0, 9.087, 9.535], [0.0, 4.544, 9.535], [2.186, 2.272, 9.535], [2.186, 6.815, 9.535], [2.186, 2.272, 7.35], [0.0, 0.0, 7.35], [2.186, 6.815, 7.35], [0.0, 4.544, 7.35], [0.0, 9.087, 7.35], [2.186, 0.0, 7.0], [2.186, 9.087, 7.0], [2.186, 4.544, 7.0], [0.0, 2.272, 7.0], [0.0, 6.815, 7.0]]}, "structure_after_dft": {"cell_A": [[4.372, 0.0, 0.0], [-2.186, 11.359, 0.0], [0.0, 0.0, 33.553]], "symbols": ["Bi", "Bi", "Te", "Te", "Te", "Bi", "Bi", "Te", "Te", "Te", "Bi", "Bi", "Te", "Te", "Te", "Ta", "Ta", "Ta", "Ta", "Ta", "N", "N", "N", "N", "N", "Ta", "Ta", "Ta", "Ta", "Ta", "N", "N", "N", "N", "N", "Ta", "Ta", "Ta", "Ta", "Ta", "N", "N", "N", "N", "N", "Ta", "Ta", "Ta", "Ta", "Ta", "N", "N", "N", "N", "N", "Ta", "Ta", "Ta", "Ta", "Ta", "N", "N", "N", "N", "N"], "positions_A": [[1.07, 8.131, 24.752], [1.035, 10.65, 20.696], [3.164, 9.386, 22.628], [1.053, 8.176, 18.784], [1.16, 10.63, 26.405], [3.377, 11.928, 24.709], [3.358, 14.438, 20.629], [5.579, 13.18, 22.62], [3.11, 11.907, 18.862], [3.372, 14.424, 26.407], [1.11, 15.699, 24.714], [1.233, 18.261, 20.657], [3.351, 16.945, 22.578], [1.386, 15.786, 18.874], [1.003, 18.204, 26.427], [2.114, 2.173, 16.007], [0.109, 0.223, 16.071], [2.097, 7.022, 16.012], [-0.035, 4.452, 16.056], [0.096, 8.957, 16.031], [2.293, -0.071, 16.017], [2.284, 9.219, 16.02], [2.104, 4.542, 16.011], [-0.064, 2.359, 16.121], [-0.082, 6.724, 16.036], [0.0, 2.272, 13.815], [2.186, 0.0, 13.815], [0.0, 6.815, 13.815], [2.186, 4.544, 13.815], [2.186, 9.087, 13.815], [0.0, 0.0, 13.98], [0.0, 9.087, 13.98], [0.0, 4.544, 13.98], [2.186, 2.272, 13.98], [2.186, 6.815, 13.98], [2.186, 2.272, 11.81], [0.0, 0.0, 11.81], [2.186, 6.815, 11.81], [0.0, 4.544, 11.81], [0.0, 9.087, 11.81], [2.186, 0.0, 11.529], [2.186, 9.087, 11.529], [2.186, 4.544, 11.529], [0.0, 2.272, 11.529], [0.0, 6.815, 11.529], [0.0, 2.272, 9.318], [2.186, 0.0, 9.318], [0.0, 6.815, 9.318], [2.186, 4.544, 9.318], [2.186, 9.087, 9.318], [0.0, 0.0, 9.556], [0.0, 9.087, 9.556], [0.0, 4.544, 9.556], [2.186, 2.272, 9.556], [2.186, 6.815, 9.556], [2.186, 2.272, 7.411], [0.0, 0.0, 7.411], [2.186, 6.815, 7.411], [0.0, 4.544, 7.411], [0.0, 9.087, 7.411], [2.186, 0.0, 7.027], [2.186, 9.087, 7.027], [2.186, 4.544, 7.027], [0.0, 2.272, 7.027], [0.0, 6.815, 7.027]]}}], "notes_on_the_results": {"notes": ["in the first cell, the slab has buckled inside, so that in one of its inner planes, which was built flat, two elements lie 0.21 Å apart in height", "in the second cell, the slab has buckled inside, so that in one of its inner planes, which was built flat, two elements lie 0.28 Å apart in height", "in the slab's own method the sheet's conduction edge lies at −0.35 eV from the Fermi level, so with 0.1 eV of smearing electrons enter that band and hold the Fermi level there; the electron barrier uses HSE06's edge with its spin–orbit shift, which lies at −0.79 eV from that one", "a negative electron barrier means that there is none, and its size is overstated, by up to 0.79 eV, since in the slab's own method, which has no spin–orbit coupling, that band begins to fill so much later", "the sheet is chemically bound, by over 1 J/m², so mixed states may lie in its gap, and the barriers only say where the free sheet's edges would lie"]}, "run_times": ["starting structure from the learned potential PET-MAD, 2 runs (55 to 65 atoms): 34 to 52 s each on 16 vCPUs (AMD EPYC, Intel Xeon).", "r²SCAN+rVV10 relaxation in our DFT code, 2 runs (55 to 65 atoms): 671 to 698 s each on 16 vCPUs (AMD EPYC, Intel Xeon).", "r²SCAN+rVV10 single point in our DFT code, 2 runs (55 to 65 atoms): 141 to 309 s each on 16 vCPUs (AMD EPYC, Intel Xeon).", "r²SCAN+rVV10 single points on the whole and its two parts in our DFT code, 2 runs (55 to 65 atoms): 197 to 369 s each on 16 vCPUs (Intel Xeon).", "HSE06 run on the free sheet of Bi₂Te₃ for its spin–orbit shifts, without the coupling, started from r²SCAN, in our DFT code (5 atoms): 61 s on 16 vCPUs (Intel Xeon).", "HSE06 run on the free sheet of Bi₂Te₃ for its spin–orbit shifts, with the coupling, started from r²SCAN, in our DFT code (5 atoms): 1,877 s on 16 vCPUs (Intel Xeon)."]}